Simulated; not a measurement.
{"formula": "Ni5RuRh4", "space_group": "C2/m", "property": "magnetic ground state among collinear orders", "method": {"name": "r²SCAN", "program": "dft", "known_error": "On metals of V to Ni other than oxides and halides in our tests, it told rightly whether a magnet has a net moment or is an antiferromagnet in 82 of 96, made strong magnets' net moments 14% too large on average, and gave moments to 13 of 22 that have no magnetic order. Its competing phases and elements may have used any of our builds. Put on one zero, their energies agreed within 0.13 meV per atom in nine of ten, but about one magnetic run in fifty ended in another state."}, "notes": ["The moments are spins alone, and a site's is that within a sphere whose radius is about 0.4 of its atom's shortest bond.", "A label such as Ni1 counts that element's sites, in the structure's order.", "Moments that are too large can reverse the polarisation's sign, as they do in iron.", "In our tests r²SCAN made most magnetic metals' net moments too large, a few by over half. A weak moment can be several times too large, and even a large one may not be real."], "caution": "Some of these results are doubtful; see the notes after them.", "values": {"magnetic_order": "ferromagnetic", "kind_of_order_is_decided_in_this_method": true, "net_moment_μB_per_formula_unit": 7.39, "magnetisation_T": 0.7, "site_moments_μB": {"Ni1": 0.81, "Ni2": 0.91, "Ni3": 0.88, "Ru": 0.94, "Rh1": 0.59, "Rh2": 0.63}, "spin_polarisation_at_fermi_level_percent": -25, "list_of_orders": [{"order": "parallel spins", "energy_meV_per_magnetic_atom": 0}, {"order": "no moments", "energy_meV_per_magnetic_atom": 48}]}, "structure": {"cell": {"a": 13.315, "b": 3.671, "c": 5.165, "beta": 101.89}, "sites": [["Ni", "2a", 0, 0, 0], ["Ni", "4i", 0.202, 0, 0.1005], ["Ni", "4i", 0.4009, 0, 0.7061], ["Ru", "2c", 0, 0, 0.5], ["Rh", "4i", 0.1998, 0, 0.599], ["Rh", "4i", 0.4014, 0, 0.1915]], "relaxed_in": "r²SCAN", "starting_structure": "a calculated one from the Alexandria database"}, "ground_state": {"method": "r²SCAN", "program": "dft", "energy_above_hull_meV_per_atom": 57}, "notes_on_the_results": {"notes": ["By their coarse meshes of k-points, the list's energies can be several meV off.", "The polarisation is averaged over about 0.1 eV, and is negative since it favours the minority spin.", "This is the lowest state found from 13 collinear starts. The list's distances and energies, per Ni or Ru or Rh atom, are from rougher runs with fewer k-points, on the structure relaxed from parallel spins. With the two compared states relaxed and with the full k-points, the best other state lies 41 meV per Ni or Ru or Rh atom higher.", "The ground state leaves out spin–orbit coupling, which is strong on Ru, and can change or remove the moments, and with them the order and any gap."]}}